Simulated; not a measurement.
{"formula": "Bi2SnO5", "space_group": "Pnma", "property": "electronic permittivity and Born charges", "method": {"name": "HSE06 perturbation theory, with the ions held, on the structure from r²SCAN", "program": "dft", "known_error": "In our tests of HSE06 on 19 crystals without moments, the electronic permittivity was typically 2% from the measured one, and at worst 35% too low."}, "notes": ["The indices and the reflectance, at normal incidence, hold well below the gap and above the vibrations, and the polarisability is by Clausius and Mossotti's relation. A single permittivity is a mean over directions, and the single index and the reflectance follow from the mean electronic permittivity. The principal indices are listed lowest first, and the birefringence is their spread.", "Tensors have x along a and y in the plane of a and b, and a Born tensor is that of the atom at its site's listed position, with a row for each direction of the field. An element's sites are numbered in the structure's order.", "The values leave out spin–orbit coupling.", "The remaining notes are on the crystal's structure and ground state.", "The gap in r²SCAN is typically 20 to 30% too narrow, by our tests.", "With spin–orbit coupling a gap in r²SCAN is usually too narrow, so it needn't be nearer the real one than the gap without."], "caution": "Some of these results are doubtful; see the notes after them.", "values": {"electronic_permittivity": 5.05, "refractive_index": 2.25, "principal_refractive_indices": [2.149, 2.203, 2.384], "birefringence": 0.235, "reflectance_below_the_gap": 0.148, "electronic_polarisability_Å3_per_formula_unit": 16.8, "electronic_permittivity_tensor": [[4.62, 0, 0], [0, 5.68, 0], [0, 0, 4.85]], "born_charges_e": [{"site": "Bi1", "mean": 4.43, "tensor": [[3.24, 0, 0.38], [0, 6.05, 0], [0.58, 0, 3.99]]}, {"site": "Bi2", "mean": 4.44, "tensor": [[3.99, 0, -1.09], [0, 5.4, 0], [-1.05, 0, 3.92]]}, {"site": "Sn", "mean": 4.47, "tensor": [[4.78, 0, 0.4], [0, 3.8, 0], [0.25, 0, 4.83]]}, {"site": "O1", "mean": -2.65, "tensor": [[-1.83, 0, 0.66], [0, -3.37, 0], [0.93, 0, -2.76]]}, {"site": "O2", "mean": -2.72, "tensor": [[-2.3, 0, -0.32], [0, -3.34, 0], [-0.5, 0, -2.51]]}, {"site": "O3", "mean": -2.63, "tensor": [[-2.86, 0, 0.16], [0, -2.5, 0], [-0.26, 0, -2.53]]}, {"site": "O4", "mean": -2.93, "tensor": [[-3.11, 0, 0.07], [0, -2.92, 0], [0.31, 0, -2.76]]}, {"site": "O5", "mean": -2.4, "tensor": [[-1.91, 0, -0.04], [0, -3.11, 0], [-0.02, 0, -2.19]]}]}, "structure": {"cell": {"a": 8.05, "b": 3.823, "c": 15.898}, "sites": [["Bi", "4c", 0.1333, 0.25, 0.079], ["Bi", "4c", 0.1758, 0.25, 0.7461], ["Sn", "4c", 0.0968, 0.25, 0.4261], ["O", "4c", 0.226, 0.25, 0.3159], ["O", "4c", 0.308, 0.25, 0.4972], ["O", "4c", 0.3749, 0.25, 0.1429], ["O", "4c", 0.3989, 0.25, 0.6717], ["O", "4c", 0.4351, 0.25, 0.9577]], "relaxed_in": "r²SCAN", "starting_structure": "a calculated one from the Alexandria database"}, "ground_state": {"method": "r²SCAN", "program": "dft", "energy_above_hull_meV_per_atom": 87, "magnetic_order": "none"}, "notes_on_the_results": {"notes": ["The structure's stability wasn't tested in HSE06. In r²SCAN a vibration at Γ is imaginary, at 74i cm⁻¹.", "The remaining notes are on the crystal's structure and ground state.", "The ground state's band edges weren't searched for again with spin–orbit coupling, so its gap with that may be too wide."]}, "run_times": {"this_property": ["HSE06 single point (32 atoms, 12 k-points): 31 s on 16 vCPUs (Intel Xeon).", "HSE06 DFPT permittivity and Born charges with their ground state (32 atoms, 12 k-points, further k-points of its own for the field's response): 6.6 min on 32 vCPUs (Intel Xeon).", "Together these used 3.7 vCPU-hours."]}}